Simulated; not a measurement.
{"formula": "C2H5NS", "space_group": "P2_1/c", "property": "spin–orbit splittings at the band edges", "method": {"name": "r²SCAN with spin–orbit coupling", "program": "dft", "known_error": "In our tests on 11 semiconductors with no atom heavier than tellurium, r²SCAN's split-off energies were typically 5% under the measured ones (in Carrier and Wei, arXiv:cond-mat/0403409), while its gaps are usually too narrow, and its spin splittings have had only one test against measurement (Sakano et al., arXiv:1205.3005)."}, "notes": ["The bands, and so the gap, were made self-consistent with spin–orbit coupling, with no atom moved.", "The crystal has an inversion, which with time reversal keeps every level twofold, so no band's spins are split.", "Coordinates of k are in the reciprocal axes of the conventional cell.", "The remaining notes are on the crystal's structure and ground state.", "In a crystal of molecules, the gap in r²SCAN+rVV10 was typically 35 to 45% narrower than by G₀W₀ in our tests."], "structure": {"cell": {"a": 6.863, "b": 9.775, "c": 10.964, "beta": 100.31}, "sites": [["C", "4e", 0.1648, 0.076, 0.1842], ["C", "4e", 0.2286, 0.0597, 0.0618], ["C", "4e", 0.2703, 0.5909, 0.0101], ["C", "4e", 0.2839, 0.5622, 0.1454], ["H", "4e", 0.0221, 0.128, 0.1735], ["H", "4e", 0.1547, 0.5229, 0.7289], ["H", "4e", 0.1455, 0.6599, 0.9799], ["H", "4e", 0.2495, 0.0025, 0.4548], ["H", "4e", 0.2382, 0.1411, 0.6105], ["H", "4e", 0.274, 0.1394, 0.2438], ["H", "4e", 0.2643, 0.0932, 0.7674], ["H", "4e", 0.3093, 0.6373, 0.6036], ["H", "4e", 0.342, 0.5811, 0.4563], ["H", "4e", 0.404, 0.6437, 0.9943], ["N", "4e", 0.2599, 0.0659, 0.6768], ["N", "4e", 0.3015, 0.5602, 0.5395], ["S", "4e", 0.2096, 0.19, 0.9591], ["S", "4e", 0.3268, 0.6896, 0.2503]], "relaxed_in": "r²SCAN+rVV10", "starting_structure": "a measured one from the Crystallography Open Database"}, "values": {"r²SCAN_gap_without_the_coupling_eV": 2.95, "r²SCAN_gap_with_the_coupling_eV": 2.95, "valence_top_at": "near k = (0, 0.42, 0)", "conduction_bottom_at": "Γ", "valence_spin_splitting_meV": 0, "valence_spin_splitting_coefficient_α_eV_Å": 0, "conduction_spin_splitting_meV": 0, "conduction_spin_splitting_coefficient_α_eV_Å": 0}, "ground_state": {"method": "r²SCAN+rVV10", "program": "dft", "energy_above_hull_meV_per_atom": 86, "magnetic_order": "none"}, "notes_on_the_results": {"notes": ["Without the coupling, neither edge is a threefold level that lies clear of the other bands, so no split-off energy is given."]}, "run_times": {"this_property": ["r²SCAN single point, 2 runs (72 atoms): 10 s (16 k-points) and 25 s (60 k-points) on 16 vCPUs (Intel Xeon).", "r²SCAN single point with band energies, 3 runs (72 atoms, 16 k-points): from 18 s (bands at 9 k-points) to 27 s (bands at 34 k-points) on 16 vCPUs (Intel Xeon), summing to 67 s.", "r²SCAN+SOC single point with band energies (72 atoms, 16 k-points, with a search for the band edges over many further k-points): 30 s on 16 vCPUs (Intel Xeon).", "Together these used 35 vCPU-minutes."]}}